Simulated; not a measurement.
{"formula": "Hg2TeS", "space_group": "I-42d", "property": "relaxed structure and formation energy", "method": {"name": "r²SCAN+rVV10", "program": "our DFT code", "known_error": "On compounds with a large volume per atom in our tests, it missed measured formation enthalpies by 0.06 eV per atom and volumes by 1.7% on average. Its competing phases and elements may have used one too. Put on one zero, their energies agreed within 0.13 meV per atom in nine of ten, but about one magnetic run in fifty ended in another state."}, "notes": ["A learned potential took the relaxation's first steps, and DFT finished it. No distortion of lower symmetry was looked for, except any that an order of spins or orbitals brings, so the crystal may be unstable against one.", "The values with spin–orbit coupling rest on a further run, with no atom moved. All the others leave it out. In our tests on six compounds, our DFT code and VASP differed by 0.01 eV per atom on average in the coupling's effect on the formation energy.", "The hull is built from a list of measured and predicted phases of these elements, in the same method. Most of those were relaxed by a learned potential and then loosely by DFT, which in a few left the potential's cell as it was.", "The formation energy is relative to solid Hg, trigonal Te and orthorhombic S₈."], "caution": "Some of these results are doubtful; see the notes after them.", "structure": {"cell": {"a": 6.211, "c": 12.378}, "sites": [["Hg", "8d", 0.2844, 0.25, 0.125], ["Te", "4a", 0, 0, 0], ["S", "4b", 0, 0, 0.5]], "relaxed_in": "r²SCAN+rVV10", "before_relaxation": {"source": "a calculated one from the Alexandria database", "space_group": "I-42d", "cell": {"a": 6.327, "c": 12.589}, "sites": [["Hg", "8d", 0.2824, 0.25, 0.125], ["Te", "4a", 0, 0, 0], ["S", "4b", 0, 0, 0.5]]}}, "values": {"formation_energy_eV_per_atom": -0.167, "energy_above_hull_meV_per_atom": 35, "cohesive_energy_eV_per_atom": 1.93, "band_gap_eV": 0.0, "states_at_fermi_level_per_eV_per_atom": 0.004, "unenhanced_sommerfeld_coefficient_mJ_per_K2_per_mol_of_atoms": 0.01, "density_g_per_cm3": 7.8, "volume_Å3_per_atom": 29.85, "magnetic_order": "none", "formation_energy_with_spin_orbit_eV_per_atom": -0.181, "band_gap_with_spin_orbit_eV": 0.0, "states_at_fermi_level_with_spin_orbit_per_eV_per_atom": 0.001, "dimensions_of_bonding": 3, "is_polar": false, "nearest_neighbours_Å": {"Hg–S": 2.57, "Hg–Te": 2.82}, "neighbours": {"Hg": "2 S at 2.57 Å and 2 Te at 2.82 Å [HgS₂Te₂ tetrahedron, angles 102 to 117°]", "Te": "4 Hg at 2.82 Å", "S": "4 Hg at 2.57 Å"}, "lowest_mixture_of_other_formulas": [{"formula": "HgS", "space_group": "P3_221", "share_of_atoms": 0.5, "formation_energy_eV_per_atom": -0.242, "structure_is_from": "the Materials Project"}, {"formula": "HgTe", "space_group": "F-43m", "share_of_atoms": 0.5, "formation_energy_eV_per_atom": -0.161, "structure_is_from": "the Materials Project"}], "energy_above_that_mixture_meV_per_atom": 35}, "notes_on_the_results": {"notes": ["The states at the Fermi level are averaged over about 0.1 eV. The mesh of k-points doesn't resolve so few, so they and the Sommerfeld coefficient are only rough.", "Through its 2 Te and 2 S, Hg shares corners with 12 Hg (Hg–S/Te–Hg 106 to 113°).", "Learned potentials relaxed some other structures of this formula and put them higher, and DFT didn't calculate them, so one may still be lower. The nearest is in space group R3m, and is estimated to lie about 20 meV per atom higher.", "The relaxed crystal is itself among the listed phases, one from Alexandria.", "No lower state came from starting with parallel spins.", "Any gap is under 0.05 eV, as the valence and conduction bands touch or nearly do. They are at most 0.01 eV apart.", "With spin–orbit coupling any gap is at most 0.04 eV.", "Its bands, in r²SCAN+rVV10, touch or overlap only slightly, and that functional can close a real gap."]}, "run_times": {"relaxation_and_ground_state": ["The learned potential PET-MAD, first guess at the structure, which DFT may not use (8 atoms): 13 s on 4 vCPUs (AMD EPYC).", "Our DFT code, r²SCAN+rVV10 single point, 5 runs (8 atoms): from 10 s (147 k-points, light settings) to 25 s (392 k-points) on 4 vCPUs (AMD EPYC), summing to 80 s.", "Our DFT code, r²SCAN+rVV10 relaxation (8 atoms, 147 k-points, 4 steps): 9 s on 16 vCPUs (AMD EPYC).", "Our DFT code, r²SCAN+rVV10 single point with band energies, 2 runs (8 atoms, 200 k-points): 16 s (bands at 100 k-points) and 21 s (bands at 302 k-points) on 16 vCPUs (AMD EPYC).", "Our DFT code, r²SCAN+rVV10 single point with band energies, 3 runs (8 atoms, 200 k-points): from 16 s to 17 s (both of those: bands at 15 k-points) on 4 vCPUs (AMD EPYC), summing to 49 s.", "Our DFT code, r²SCAN+rVV10 single point with density of states (8 atoms, 75 k-points, 600-point k-mesh for the density of states): 43 s on 4 vCPUs (AMD EPYC).", "Our DFT code, r²SCAN+rVV10+SOC single point with density of states (8 atoms, 75 k-points, 600-point k-mesh for the density of states): 54 s on 16 vCPUs (AMD EPYC).", "Our DFT code, r²SCAN+rVV10+SOC single point with band energies (8 atoms, 75 k-points, bands at 10 k-points): 11 s on 16 vCPUs (AMD EPYC).", "Together these used 42 vCPU-minutes."]}}